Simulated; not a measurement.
{"material": "amorphous SiO₂/largely crystalline HfO₂ with an oxide layer of 75% Ti and 25% Sr", "family": "dipole layers between amorphous silica and largely crystalline hafnia", "design": {"dopant": "Ti", "codopant": "Sr", "share": 25}, "added_cations_1e14_per_cm2": {"Sr": 1.81, "Ti": 5.44}, "method": "Learned potentials made this structure. NEP89 quenched the two films, and PET-MAD relaxed them, and then, with every mass set to 25 u, melted the middle of the stack at 5000 K, held it at 3200 K for 4.5 ps, cooled it to 1400 K in 9 ps and then to 100 K, and relaxed it. r²SCAN at 500 eV (PAW, Γ point, dipole correction) then relaxed it for up to 12 steps, towards 0.12 eV/Å. Atoms tagged 0 stayed where the potentials put them, and those tagged 2 moved as one body. The undoped stacks' and crystalline oxides' values were calculated beforehand in the DFT code, with the same PAW files. A threshold shift is the vacuum step of a blank, which is the same stack with a layer of HfO₂, less this stack's.", "check_against_measurements": "This method missed its check: for six elements, differences between mean shifts were 0.32 V off, where 0.25 was allowed and predicting no change gives 0.44. That supports a large change's direction, and not its size. The other quantities are unchecked. Measured with Sr alone, in other stacks: the most negative of five caps of unknown dose (Kirsch et al., Applied Physics Letters, 2008), whose shifts were 0.25 to 0.6 V in size (Sivasubramani et al., VLSI Symposium 2007). Measured with Ti alone, in other stacks: about +0.25 V for 1 nm of its oxide (Maeng et al., Applied Physics Letters 96, 082905, 2010).", "limits": "There is no silicon channel, gate metal or fixed charge, and the layer was put at the interface by hand. The potentials have no explicit long-range electrostatics. PET-MAD's energies favour large dipoles more than r²SCAN's do, so it probably exaggerates differences between layers. The slab's free faces can set its gap. The melt's height is fixed by an assumed volume for each oxide, which the added thickness mostly repeats.", "note": "This is one small glass. Its step scatters from glass to glass by 0.6 to 1.2 V, depending on the layer, so only the mean of many is a prediction. A state's shares are as the DFT code divides it among the atoms, and another division would give other shares.", "zero_of_the_shifts": "The blank only adds HfO₂ to HfO₂, which should shift nothing, yet its vacuum step lies 0.26 ± 0.05 V from that of the stack with no layer, for an unknown cause. So the zero of these shifts is unsure by about that much, and those from the blank were mostly more negative than the measured ones.", "threshold_shift_of_all_cells_V": {"mean": -0.443, "standard_error": 0.079, "cells": 128, "mean_from_the_stack_with_no_layer": -0.178}, "r2SCAN": {"vacuum_step_hafnia_less_silica_eV": -1.95, "slab_gap_eV": 3.526, "highest_filled_state_shares": {"O": 0.94, "Si": 0.01, "Hf": 0.02, "Ti": 0.03, "Sr": 0.0}, "lowest_empty_state_shares": {"O": 0.22, "Si": 0.0, "Hf": 0.04, "Ti": 0.74, "Sr": 0.0}, "threshold_shift_V": 0.86, "largest_force_left_eV_per_angstrom": 0.067, "dopants": {"Sr": {"effective_coordination_number": 6.31, "oxygen_bond_angstrom": 2.614, "share_of_its_oxygens_on_Si": 0.25, "share_of_its_oxygens_on_Hf": 0.75}, "Ti": {"effective_coordination_number": 3.99, "oxygen_bond_angstrom": 1.845, "share_of_its_oxygens_on_Si": 0.26, "share_of_its_oxygens_on_Hf": 0.57}}, "Si_O_Si_bridges": 44, "oxygens_on_one_Si": 8, "O_O_bonds": 0}, "structure_from_the_learned_potentials": {"cell_angstrom": [10.5, 10.5, 29.0], "elements": "O O O Si O O Si Si O O O O O O Si O O Si Si O O O Si O O Si Si Si Si O O O Si Si O O O O O O O O O Si O Si O O O O O O Si Si Si O Si O Si O Si O O Si O Si Si O O O O O O O Hf Hf O O O Hf O O O Hf O Hf Hf O O O O Hf O Hf O O Hf O Hf O Hf O O Hf O Hf O O O O O O Hf O O O O Hf Hf Hf O O O O O Hf O Hf O O O Hf Hf Hf O O Hf O Hf O O O O O O O O O Ti O Sr O O O O O Ti Sr Ti O O O O Ti Ti Ti", "tags": "0101010001001100011110011111000000101000011100110011001110000000111100112121111221111222211111112111122221221222211122112221111212112112212211211111111111111111111111", "positions_angstrom": [[1.491, 1.993, 8.809], [2.382, 3.666, 10.455], [9.067, 2.102, 5.304], [4.721, 1.531, 13.179], [9.126, 8.83, 7.461], [7.79, 2.661, 17.804], [10.117, 4.784, 8.185], [3.852, 3.66, 6.472], [1.049, 8.034, 7.528], [4.278, 9.202, 10.22], [8.272, 7.332, 5.461], [5.706, 0.946, 8.03], [7.053, 2.15, 9.839], [0.42, 10.152, 8.693], [5.2, 6.271, 7.087], [8.322, 10.027, 5.266], [3.523, 3.583, 8.033], [0.851, 0.782, 9.714], [0.985, 4.329, 10.987], [3.461, 2.26, 13.984], [9.252, 9.413, 11.82], [2.605, 4.09, 5.56], [10.39, 8.672, 8.464], [0.292, 3.51, 12.204], [9.095, 6.83, 12.064], [7.102, 2.435, 11.474], [8.712, 0.207, 11.048], [8.172, 7.032, 13.413], [1.323, 4.971, 5.935], [8.034, 4.657, 5.657], [4.728, 7.453, 6.081], [4.507, 6.543, 8.534], [7.152, 0.854, 8.782], [3.943, 8.838, 6.377], [1.504, 5.692, 11.663], [4.949, 4.838, 6.383], [7.979, 3.707, 11.882], [9.481, 3.463, 7.481], [6.614, 1.457, 5.585], [8.233, 0.871, 7.563], [0.058, 4.29, 5.195], [7.755, 10.217, 9.791], [5.635, 2.497, 12.22], [3.794, 7.936, 9.204], [1.112, 4.947, 7.563], [1.286, 8.006, 5.915], [10.0, 1.112, 10.562], [3.882, 1.529, 9.825], [4.82, 10.1, 5.95], [6.773, 6.34, 7.348], [10.382, 4.63, 9.781], [10.025, 7.865, 9.804], [9.26, 3.594, 5.864], [5.319, 1.043, 6.44], [2.893, 2.714, 9.252], [3.556, 7.367, 12.24], [3.618, 0.146, 10.693], [9.29, 6.03, 7.546], [9.034, 8.709, 5.837], [0.013, 8.662, 5.187], [8.076, 6.075, 6.464], [2.578, 8.879, 5.527], [1.52, 6.485, 5.438], [8.101, 0.973, 5.94], [9.049, 7.843, 14.483], [2.167, 7.13, 11.482], [9.975, 8.028, 11.422], [0.992, 8.134, 11.976], [3.565, 8.89, 7.956], [4.25, 2.17, 6.044], [4.165, 0.348, 12.207], [7.828, 1.077, 12.07], [6.909, 5.422, 23.106], [5.349, 1.237, 17.308], [4.197, 5.66, 23.206], [4.513, 9.028, 19.564], [7.919, 8.806, 16.787], [10.476, 5.446, 14.272], [0.214, 8.93, 17.64], [4.314, 1.757, 23.246], [8.221, 0.308, 23.248], [9.8, 10.449, 15.447], [5.248, 7.214, 19.452], [6.556, 7.272, 17.698], [0.576, 10.159, 19.927], [6.979, 7.35, 22.42], [1.415, 3.616, 21.637], [5.276, 7.372, 23.639], [10.495, 3.54, 23.226], [2.572, 5.541, 17.934], [3.308, 2.724, 17.553], [1.534, 3.712, 18.014], [2.772, 8.853, 18.348], [9.351, 9.126, 19.358], [8.254, 1.444, 20.881], [2.51, 3.886, 19.911], [9.572, 9.13, 23.041], [2.568, 6.77, 20.162], [4.016, 5.424, 19.431], [2.084, 7.408, 16.077], [9.198, 2.147, 19.161], [8.038, 8.108, 23.813], [8.324, 6.233, 21.275], [9.188, 5.159, 22.8], [5.704, 2.006, 21.813], [1.484, 0.126, 18.15], [2.728, 2.166, 22.164], [4.908, 5.447, 21.391], [5.304, 3.557, 19.638], [2.343, 5.072, 22.643], [2.992, 0.049, 23.405], [8.496, 9.063, 21.331], [6.399, 3.928, 21.658], [2.607, 0.172, 16.324], [3.284, 9.403, 21.136], [0.02, 6.189, 17.243], [10.271, 6.819, 23.286], [4.187, 8.986, 22.876], [3.488, 8.875, 16.252], [4.387, 2.242, 15.869], [4.645, 3.707, 23.72], [5.505, 0.067, 23.366], [8.032, 3.347, 22.704], [5.131, 8.782, 17.458], [8.782, 0.3, 18.518], [9.167, 5.776, 19.451], [2.862, 0.823, 19.503], [9.399, 1.852, 22.583], [10.204, 4.029, 18.92], [0.22, 0.402, 23.193], [7.889, 5.47, 17.815], [4.538, 1.777, 19.022], [6.841, 0.167, 21.74], [1.494, 7.232, 18.326], [1.393, 3.976, 16.0], [2.89, 7.4, 23.102], [1.701, 0.27, 21.672], [8.055, 7.594, 19.062], [1.307, 6.877, 21.894], [5.812, 8.821, 21.473], [0.275, 1.996, 21.022], [0.052, 5.163, 21.232], [0.849, 8.846, 22.009], [5.636, 0.215, 19.821], [9.162, 2.87, 14.371], [7.723, 4.108, 20.016], [7.842, 5.47, 13.907], [4.862, 5.622, 13.87], [4.95, 7.405, 13.398], [6.729, 7.663, 12.988], [7.558, 0.874, 16.076], [4.423, 8.626, 14.563], [2.48, 7.346, 9.905], [0.053, 7.301, 19.791], [5.394, 5.374, 17.904], [1.976, 0.144, 10.723], [9.268, 4.12, 13.227], [0.861, 1.865, 14.498], [6.237, 5.179, 14.912], [0.513, 1.854, 17.95], [6.331, 6.691, 15.769], [5.534, 1.067, 14.524], [5.808, 3.635, 15.86], [6.793, 4.12, 18.29], [0.935, 5.738, 15.679], [9.504, 8.823, 15.994]]}, "structure_after_r2SCAN": {"cell_angstrom": [10.5, 10.5, 29.0], "elements": "O O O Si O O Si Si O O O O O O Si O O Si Si O O O Si O O Si Si Si Si O O O Si Si O O O O O O O O O Si O Si O O O O O O Si Si Si O Si O Si O Si O O Si O Si Si O O O O O O O Hf Hf O O O Hf O O O Hf O Hf Hf O O O O Hf O Hf O O Hf O Hf O Hf O O Hf O Hf O O O O O O Hf O O O O Hf Hf Hf O O O O O Hf O Hf O O O Hf Hf Hf O O Hf O Hf O O O O O O O O O Ti O Sr O O O O O Ti Sr Ti O O O O Ti Ti Ti", "tags": "0101010001001100011110011111000000101000011100110011001110000000111100112121111221111222211111112111122221221222211122112221111212112112212211211111111111111111111111", "positions_angstrom": [[1.491, 1.993, 8.809], [2.37, 3.638, 10.467], [9.067, 2.102, 5.304], [4.636, 1.647, 13.01], [9.126, 8.83, 7.461], [7.675, 2.829, 17.564], [10.117, 4.784, 8.185], [3.852, 3.66, 6.472], [1.049, 8.034, 7.528], [4.285, 9.185, 10.215], [8.272, 7.332, 5.461], [5.706, 0.946, 8.03], [7.084, 2.18, 9.777], [0.382, 10.172, 8.656], [5.2, 6.271, 7.087], [8.322, 10.027, 5.266], [3.523, 3.583, 8.033], [0.835, 0.781, 9.683], [0.976, 4.321, 10.977], [3.37, 2.434, 13.728], [9.278, 9.447, 11.803], [2.605, 4.09, 5.56], [10.39, 8.672, 8.464], [0.241, 3.52, 12.185], [9.044, 6.849, 11.951], [7.09, 2.481, 11.395], [8.709, 0.235, 11.038], [8.082, 7.084, 13.258], [1.323, 4.971, 5.935], [8.034, 4.657, 5.657], [4.728, 7.453, 6.081], [4.507, 6.543, 8.534], [7.152, 0.854, 8.782], [3.943, 8.838, 6.377], [1.496, 5.677, 11.657], [4.949, 4.838, 6.383], [7.927, 3.786, 11.783], [9.481, 3.463, 7.481], [6.614, 1.457, 5.585], [8.233, 0.871, 7.563], [0.058, 4.29, 5.195], [7.735, 10.225, 9.805], [5.599, 2.555, 12.056], [3.794, 7.926, 9.202], [1.112, 4.947, 7.563], [1.286, 8.006, 5.915], [9.997, 1.132, 10.545], [3.87, 1.509, 9.77], [4.82, 10.1, 5.95], [6.773, 6.34, 7.348], [10.379, 4.629, 9.778], [10.072, 7.876, 9.808], [9.26, 3.594, 5.864], [5.319, 1.043, 6.44], [2.888, 2.713, 9.243], [3.571, 7.268, 12.265], [3.598, 0.128, 10.632], [9.29, 6.03, 7.546], [9.034, 8.709, 5.837], [0.013, 8.662, 5.187], [8.076, 6.075, 6.464], [2.578, 8.879, 5.527], [1.52, 6.485, 5.438], [8.101, 0.973, 5.94], [8.968, 7.925, 14.3], [2.182, 7.107, 11.497], [9.993, 8.051, 11.416], [0.998, 8.108, 12.019], [3.565, 8.89, 7.956], [4.25, 2.17, 6.044], [4.126, 0.388, 12.134], [7.827, 1.143, 12.038], [6.744, 5.671, 22.73], [5.093, 1.381, 17.082], [4.032, 5.908, 22.83], [4.375, 9.24, 19.211], [7.683, 9.072, 16.382], [10.358, 5.591, 14.046], [0.055, 9.081, 17.283], [4.149, 2.006, 22.869], [8.056, 0.557, 22.872], [9.659, 10.666, 15.092], [5.164, 7.437, 19.081], [6.405, 7.535, 17.279], [0.377, 10.416, 19.557], [6.814, 7.599, 22.043], [1.25, 3.864, 21.26], [5.111, 7.621, 23.262], [10.33, 3.789, 22.849], [2.538, 5.802, 17.55], [3.139, 2.99, 17.298], [1.34, 4.028, 17.669], [2.611, 9.122, 17.999], [9.213, 9.29, 19.028], [8.09, 1.686, 20.5], [2.313, 4.178, 19.538], [9.407, 9.379, 22.665], [2.46, 7.03, 19.787], [3.933, 5.672, 19.022], [1.942, 7.65, 15.755], [9.129, 2.26, 18.802], [7.873, 8.357, 23.436], [8.159, 6.481, 20.898], [9.022, 5.408, 22.423], [5.54, 2.255, 21.436], [1.314, 0.353, 17.804], [2.563, 2.415, 21.787], [4.743, 5.696, 21.015], [5.124, 3.833, 19.241], [2.178, 5.321, 22.266], [2.827, 0.298, 23.029], [8.332, 9.312, 20.954], [6.234, 4.177, 21.281], [2.443, 0.454, 15.959], [3.119, 9.644, 20.761], [0.057, 6.121, 17.028], [10.106, 7.068, 22.909], [4.022, 9.235, 22.499], [3.327, 9.145, 15.907], [4.184, 2.42, 15.652], [4.48, 3.956, 23.344], [5.34, 0.316, 22.989], [7.867, 3.596, 22.328], [4.959, 9.007, 17.121], [8.686, 0.439, 18.105], [8.996, 5.945, 19.068], [2.625, 1.084, 19.193], [9.234, 2.1, 22.206], [10.014, 4.168, 18.643], [0.055, 0.651, 22.816], [7.753, 5.636, 17.308], [4.323, 2.027, 18.762], [6.676, 0.416, 21.363], [1.397, 7.444, 17.999], [1.446, 4.182, 15.623], [2.726, 7.649, 22.725], [1.536, 0.519, 21.296], [7.95, 7.762, 18.606], [1.142, 7.126, 21.518], [5.647, 9.07, 21.096], [0.118, 2.226, 20.659], [-0.119, 5.406, 20.859], [0.684, 9.095, 21.632], [5.444, 0.449, 19.508], [9.031, 3.004, 14.314], [7.478, 4.473, 19.627], [7.748, 5.559, 13.836], [4.894, 5.5, 13.723], [4.987, 7.417, 13.432], [6.665, 7.722, 12.762], [7.43, 1.165, 15.764], [4.306, 8.836, 14.282], [2.478, 7.357, 9.921], [-0.086, 7.506, 19.438], [5.274, 5.654, 17.434], [1.958, 0.109, 10.669], [9.173, 4.21, 13.131], [0.792, 1.969, 14.227], [6.16, 5.284, 14.881], [0.402, 2.101, 17.54], [6.055, 7.047, 15.308], [5.398, 1.219, 14.382], [5.768, 3.702, 15.812], [6.637, 4.315, 17.862], [0.917, 5.911, 15.359], [9.319, 9.079, 15.69]]}, "run_times": ["melt and quench of 2 cells with the learned potential PET-MAD, 64 runs (166 atoms): 2,059 to 6,243 s each on 4 vCPUs (AMD EPYC, Intel Xeon).", "r²SCAN relaxation, 128 runs (166 atoms): 95 to 902 s each on 16 vCPUs (AMD EPYC, Intel Xeon).", "HSE06 single point, 4 runs (166 atoms): 474 to 616 s each on 16 vCPUs (AMD EPYC)."]}